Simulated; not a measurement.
{"property": "energy of a planar fault", "host": "MoSi2", "host_structure": "C11b", "fault": "stacking fault on (1 1 0), with a shift of 1/4[1 -1 1]", "series": ["The stacking fault on (1 1 0), with a shift of 1/4[1 -1 1] in C11b crystals", "Planar faults in C11b MoSi2"], "definition": "The energy is the excess over the perfect crystal, for each unit of the fault's area.", "method": "r²SCAN, with plane waves and PAW, in a periodic cell of 33 atoms with no vacuum, and one fault in its 25 Å. The learned potential PET-MAD relaxed 4 shaken starts, and 4 in cells doubled in the plane. r²SCAN relaxed the ideal structure, the potential's lowest and a shake of the best, with the atoms and the cell's third vector free. No atom was added or removed. The plane waves faded out smoothly about a cutoff of 450 eV, with Gaussian smearing of 0.2 eV, and energies are taken to zero width. It was relaxed on 9×9×2 (generalised) k-points, and its energy is on 18×18×4 (generalised). The DFT code's search for lower electronic states ran on each final structure, and included magnetic ones. PBEsol, RPBE and LDA repeated it as single points on r²SCAN's structures, at 300, 300 and 300 eV. The structures were scaled by 0.998 for PBEsol, 1.010 for RPBE and 0.993 for LDA, which brings the pure host to that functional's own volume. There is no spin–orbit coupling, and no vibration or temperature. Neighbours are listed out to 3.14 Å, or to 1.22 times the nearest one's distance if that is more.", "known_errors": "This method missed its check against measurements. On 15 faults in eight ordered metals the median error was 41% (57 mJ/m²), 13 were too high, seven of them twofold or more, and only 52 of 75 pairs were in the right order. Cells half as long again moved 14 faults' energies by 1.2 mJ/m² (0.5%) on average, and at most by 9 (2.5%). A search with about three times the starts changed none of 19 boundaries drawn at random. A metal's expansion is an estimate, corrected by the finer mesh's stress and a guessed stiffness, and can differ by 0.05 Å from its relaxed structure's.", "fault_energy_mJ_per_m2": {"r2SCAN": 323, "PBEsol": 291, "RPBE": 284, "LDA": 293}, "agreement": "The methods agree on the sign. They span 39, or 13% of their mean size.", "at_the_fault_r2SCAN": {"energy_for_each_cell_of_the_plane_meV": 356.5, "area_of_that_cell_ang2": 17.7, "on_the_coarser_mesh_mJ_per_m2": 317, "expansion_along_the_normal_ang": -0.08, "nearest_inequivalent_atoms": [{"element": "Si", "height_ang": -3.36, "neighbours_ang": "1 Si at 2.572, 2 Mo at 2.595, 1 Mo at 2.601, 1 Si at 2.603, 1 Mo at 2.607, 1 Mo at 2.623, 1 Si at 2.624, 1 Si at 2.629, 1 Si at 2.635", "bader_charge_e": -0.08}, {"element": "Mo", "height_ang": -3.35, "neighbours_ang": "2 Si at 2.596, 2 Si at 2.601, 2 Si at 2.607, 2 Si at 2.612, 2 Si at 2.623", "bader_charge_e": 0.16}, {"element": "Si", "height_ang": -1.11, "neighbours_ang": "1 Si at 2.566, 1 Mo at 2.573, 1 Si at 2.577, 2 Mo at 2.596, 1 Si at 2.603, 1 Mo at 2.606, 2 Si at 2.627, 1 Mo at 2.630", "bader_charge_e": -0.08}, {"element": "Mo", "height_ang": -1.1, "neighbours_ang": "2 Si at 2.573, 4 Si at 2.595, 2 Si at 2.606, 2 Si at 2.630", "bader_charge_e": 0.14}]}, "starts_on_the_coarser_mesh_r2SCAN": [{"start": "the ideal structure", "atoms": 33, "energy_mJ_per_m2": 317, "sideways_move_from_the_ideal_ang": 0.0, "ended": "as the one given"}, {"start": "the potential's lowest", "atoms": 33, "energy_mJ_per_m2": 317, "sideways_move_from_the_ideal_ang": 0.0}, {"start": "a shake of the best", "atoms": 33, "energy_mJ_per_m2": 317, "sideways_move_from_the_ideal_ang": 0.0}], "perfect_crystal_r2SCAN": {"space_group": "I4/mmm (139)", "unstrained_cell_to_which_the_indices_refer": {"a_ang": 3.202, "b_ang": 3.202, "c_ang": 7.818, "alpha": 90.0, "beta": 90.0, "gamma": 90.0}, "bulk_modulus_at_fixed_shape_and_sites_GPa": 222, "atoms": [{"element": "Mo", "neighbours_ang": "8 Si at 2.605, 2 Si at 2.621", "bader_charge_e": 0.16}, {"element": "Si", "neighbours_ang": "1 Si at 2.576, 4 Mo at 2.605, 1 Mo at 2.621, 4 Si at 2.628", "bader_charge_e": -0.08}]}, "structure_r2SCAN": {"space_group": "C2/m (12)", "cell_ang": [[4.517, 0.0, 0.0], [2.248, 3.918, 0.0], [-2.259, 0.0, 24.824]], "atoms_ang": ["Mo 3.383 1.959 1.177", "Si 1.114 0.645 1.175", "Si 5.652 3.273 1.175", "Mo 0.000 0.000 3.442", "Si 4.496 2.604 3.439", "Si 2.270 1.314 3.439", "Mo 3.383 1.959 5.709", "Si 1.112 0.644 5.702", "Si 5.654 3.274 5.702", "Mo 0.000 0.000 7.977", "Si 4.494 2.606 7.965", "Si 2.271 1.312 7.965", "Mo 3.383 1.959 10.218", "Si 1.144 0.647 10.216", "Si 1.104 3.271 10.216", "Mo 1.124 1.959 12.429", "Si 3.403 0.647 12.432", "Si 3.363 3.271 12.432", "Mo 2.259 0.000 14.671", "Si 2.236 2.606 14.682", "Si 0.013 1.312 14.682", "Mo 1.124 1.959 16.939", "Si -1.147 0.644 16.945", "Si 3.395 3.274 16.945", "Mo 2.259 0.000 19.205", "Si 2.237 2.604 19.208", "Si 0.011 1.314 19.208", "Mo 1.124 1.959 21.470", "Si -1.145 0.645 21.472", "Si 3.393 3.273 21.472", "Mo 2.259 0.000 23.736", "Si 2.238 2.604 23.736", "Si 0.010 1.314 23.736"]}, "run_times": ["r²SCAN relaxation of the perfect crystal, in the DFT code (3 atoms): 56 s on 8 vCPUs (AMD EPYC).", "a search of a boundary's structures on the learned potential PET-MAD (33 atoms): 34 s on 16 vCPUs (Intel Xeon).", "r²SCAN relaxation of a fault, with single points of it and of the perfect crystal, in the DFT code (33 atoms): 749 s on 16 vCPUs (AMD EPYC).", "PBEsol search for the perfect crystal's volume, in the DFT code (3 atoms): 12 s on 8 vCPUs (AMD EPYC).", "PBEsol single points on r²SCAN's structures, in the DFT code (33 atoms): 103 s on 16 vCPUs (AMD EPYC).", "RPBE search for the perfect crystal's volume, in the DFT code (3 atoms): 15 s on 8 vCPUs (AMD EPYC).", "RPBE single points on r²SCAN's structures, in the DFT code (33 atoms): 109 s on 16 vCPUs (AMD EPYC).", "LDA search for the perfect crystal's volume, in the DFT code (3 atoms): 12 s on 8 vCPUs (AMD EPYC).", "LDA single points on r²SCAN's structures, in the DFT code (33 atoms): 99 s on 16 vCPUs (AMD EPYC)."]}